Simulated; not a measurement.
{"formula": "Tl6Fe3Br14", "space_group": "P1", "property": "electric field gradients and quadrupole couplings", "method": {"name": "r²SCAN+U+rVV10 (U = 2.5 eV on Fe)", "program": "dft", "known_error": "In our tests on 74 crystals, none a known magnet or with a U, 83 quadrupole couplings lay typically 10% from the measured ones, but small ones can be far off, and in four salts with nearly degenerate d orbitals Fe's Mössbauer splittings were mostly 1.6 to 3 times too large."}, "notes": ["The gradients are for atoms at rest. Vzz is the tensor's principal value of largest size. A coupling is the size of eQVzz/h, for the isotope's tabulated quadrupole moment Q (Stone, IAEA, INDC(NDS)-0833, 2021). A site's number counts its element's sites in the structure's order.", "Spin–orbit coupling is left out, which can move the gradients at and beside Tl. In our tests it moved some heavy elements' by next to nothing, and Bi's in Bi₂Se₃ by over half.", "The gradients are those of the magnetic state, whose order, uneven filling of the orbitals or slight distortion can give a site a gradient or an asymmetry that the structure's symmetry forbids. Where it makes a site's atoms differ, the largest is given. An NQR line leaves out the hyperfine field of that order, which would split it.", "The remaining notes are on the crystal's structure and ground state.", "In our tests on five chlorides and bromides, the gap in r²SCAN with a U was up to 1.5 eV too narrow.", "r²SCAN+U+rVV10 can choose the wrong magnetic order, or give one to a crystal that really has none.", "With a U, an order of the d orbitals can distort a crystal far more than it really does."], "caution": "Some of these results are doubtful; see the notes after them.", "values": {"sites": {"Tl1": {"Vzz_1e21_V_per_m2": -8.36, "asymmetry": 0.3}, "Tl2": {"Vzz_1e21_V_per_m2": -8.99, "asymmetry": 0.69}, "Tl3": {"Vzz_1e21_V_per_m2": -7.96, "asymmetry": 0.3}, "Tl4": {"Vzz_1e21_V_per_m2": -7.74, "asymmetry": 0.28}, "Tl5": {"Vzz_1e21_V_per_m2": -8.37, "asymmetry": 0.7}, "Tl6": {"Vzz_1e21_V_per_m2": -8.44, "asymmetry": 0.38}, "Fe1": {"Vzz_1e21_V_per_m2": 0.165, "asymmetry": 0.54}, "Fe2": {"Vzz_1e21_V_per_m2": 18.7, "asymmetry": 0.12}, "Fe3": {"Vzz_1e21_V_per_m2": -0.196, "asymmetry": 0.56}, "Br1": {"Vzz_1e21_V_per_m2": -9.74, "asymmetry": 0.71, "Vzz_axis": "at 84° to its shortest bond (to Fe)", "isotope": "79Br", "quadrupole_coupling_size_MHz": 72.7, "highest_NQR_line_MHz": 39.2}, "Br2": {"Vzz_1e21_V_per_m2": -9.67, "asymmetry": 0.68, "Vzz_axis": "at 85° to its shortest bond (to Fe)", "isotope": "79Br", "quadrupole_coupling_size_MHz": 72.2, "highest_NQR_line_MHz": 38.8}, "Br3": {"Vzz_1e21_V_per_m2": 11.6, "asymmetry": 0.91, "Vzz_axis": "towards a neighbouring Fe", "isotope": "79Br", "quadrupole_coupling_size_MHz": 86.9, "highest_NQR_line_MHz": 49.1}, "Br4": {"Vzz_1e21_V_per_m2": 19.0, "asymmetry": 0.01, "Vzz_axis": "along a (towards a neighbouring Fe)", "isotope": "79Br", "quadrupole_coupling_size_MHz": 142, "highest_NQR_line_MHz": 71.0}, "Br5": {"Vzz_1e21_V_per_m2": 20.0, "asymmetry": 0.14, "Vzz_axis": "towards a neighbouring Fe", "isotope": "79Br", "quadrupole_coupling_size_MHz": 149, "highest_NQR_line_MHz": 74.9}, "Br6": {"Vzz_1e21_V_per_m2": 20.0, "asymmetry": 0.14, "Vzz_axis": "towards a neighbouring Fe", "isotope": "79Br", "quadrupole_coupling_size_MHz": 149, "highest_NQR_line_MHz": 74.8}, "Br7": {"Vzz_1e21_V_per_m2": 19.9, "asymmetry": 0.15, "Vzz_axis": "towards a neighbouring Fe", "isotope": "79Br", "quadrupole_coupling_size_MHz": 149, "highest_NQR_line_MHz": 74.7}, "Br8": {"Vzz_1e21_V_per_m2": 10.9, "asymmetry": 0.87, "Vzz_axis": "towards a neighbouring Fe", "isotope": "79Br", "quadrupole_coupling_size_MHz": 81.1, "highest_NQR_line_MHz": 45.4}, "Br9": {"Vzz_1e21_V_per_m2": -8.65, "asymmetry": 0.7, "Vzz_axis": "at 86° to its shortest bond (to Fe)", "isotope": "79Br", "quadrupole_coupling_size_MHz": 64.5, "highest_NQR_line_MHz": 34.8}, "Br10": {"Vzz_1e21_V_per_m2": -8.61, "asymmetry": 0.72, "Vzz_axis": "at 86° to its shortest bond (to Fe)", "isotope": "79Br", "quadrupole_coupling_size_MHz": 64.3, "highest_NQR_line_MHz": 34.8}, "Br11": {"Vzz_1e21_V_per_m2": 20.1, "asymmetry": 0.17, "Vzz_axis": "towards a neighbouring Fe", "isotope": "79Br", "quadrupole_coupling_size_MHz": 150, "highest_NQR_line_MHz": 75.3}, "Br12": {"Vzz_1e21_V_per_m2": 20.1, "asymmetry": 0.17, "Vzz_axis": "towards a neighbouring Fe", "isotope": "79Br", "quadrupole_coupling_size_MHz": 150, "highest_NQR_line_MHz": 75.3}, "Br13": {"Vzz_1e21_V_per_m2": 20.0, "asymmetry": 0.18, "Vzz_axis": "towards a neighbouring Fe", "isotope": "79Br", "quadrupole_coupling_size_MHz": 149, "highest_NQR_line_MHz": 75.1}, "Br14": {"Vzz_1e21_V_per_m2": 19.2, "asymmetry": 0.01, "Vzz_axis": "along a (towards a neighbouring Fe)", "isotope": "79Br", "quadrupole_coupling_size_MHz": 143, "highest_NQR_line_MHz": 71.5}}}, "structure": {"cell": {"a": 6.318, "b": 11.661, "c": 11.672, "alpha": 60.52, "beta": 89.93, "gamma": 89.92}, "sites": [["Tl", "1a", 0, 0, 0], ["Tl", "1a", 0.001, 0.4296, 0.0963], ["Tl", "1a", 0.5218, 0.7851, 0.8718], ["Tl", "1a", 0.5228, 0.3016, 0.4424], ["Tl", "1a", 0.525, 0.8685, 0.3542], ["Tl", "1a", 0.999, 0.5217, 0.5742], ["Fe", "1a", 0.0868, 0.9849, 0.5557], ["Fe", "1a", 0.2584, 0.651, 0.2234], ["Fe", "1a", 0.5696, 0.3171, 0.8906], ["Br", "1a", 0.028, 0.4283, 0.3655], ["Br", "1a", 0.0278, 0.7313, 0.9997], ["Br", "1a", 0.0298, 0.7879, 0.3015], ["Br", "1a", 0.1986, 0.3171, 0.8896], ["Br", "1a", 0.2052, 0.1161, 0.3369], ["Br", "1a", 0.2071, 0.7663, 0.6398], ["Br", "1a", 0.2075, 0.0715, 0.689], ["Br", "1a", 0.488, 0.5165, 0.1424], ["Br", "1a", 0.4885, 0.5678, 0.4477], ["Br", "1a", 0.4884, 0.8751, 0.0828], ["Br", "1a", 0.6911, 0.1833, 0.1082], ["Br", "1a", 0.6917, 0.5347, 0.8104], ["Br", "1a", 0.6943, 0.2345, 0.7544], ["Br", "1a", 0.7155, 0.9848, 0.5568]], "relaxed_in": "r²SCAN+U+rVV10 (U = 2.5 eV on Fe)", "starting_structure": "a calculated one from the Alexandria database"}, "ground_state": {"method": "r²SCAN+U+rVV10", "program": "dft", "energy_above_hull_meV_per_atom": 24, "magnetic_order": "ferrimagnetic"}, "notes_on_the_results": {"notes": ["By Löwdin's projections, Br11's p orbital along the axis of Vzz holds 1.71 electrons, and the two across it 1.85 each on average; Br12's p orbital along the axis of Vzz holds 1.71 electrons, and the two across it 1.85 each on average; Br13's p orbital along the axis of Vzz holds 1.71 electrons, and the two across it 1.85 each on average. These counts move charge from anions to cations, so they compare only between sites with like neighbours, and to about 0.03 electron. In our tests an imbalance of under 0.2 electron followed the gradient poorly.", "We haven't compared a gradient at Tl1, Tl2, Tl3, Tl4, Tl5 and Tl6 with measurement, so the known error doesn't cover it.", "Where the asymmetry is near 1, Vzz's sign and axis say little.", "The remaining notes are on the crystal's structure and ground state.", "The crystal's relaxation began in space group P3 with 23 atoms in the primitive cell, and didn't keep that symmetry.", "The electrons with a U may settle in several states, and this is the lowest that a search found in this cell."]}, "run_times": {"this_property": ["r²SCAN+U+rVV10 single point with electric field gradients (23 atoms, 60 k-points, spin-polarised): 3.7 min on 16 vCPUs (Intel Xeon).", "r²SCAN+U+rVV10 single point (23 atoms, 60 k-points, spin-polarised): 3.9 min on 16 vCPUs (Intel Xeon).", "Together these used 2.0 vCPU-hours."]}}